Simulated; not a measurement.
{"formula": "La6In5Al", "space_group": "Immm", "property": "electric field gradients and quadrupole couplings", "method": {"name": "r²SCAN", "program": "dft", "known_error": "In our tests on 74 crystals, 83 quadrupole couplings of various elements lay typically 10% from the measured ones, and within 25% four times in five, though small ones can be far off."}, "notes": ["The gradients are for atoms at rest. Vzz is the tensor's principal value of largest size. A coupling is the size of eQVzz/h, for the isotope's tabulated quadrupole moment Q (Stone, IAEA, INDC(NDS)-0833, 2021). A site's number counts its element's sites in the structure's order.", "Spin–orbit coupling is left out, which can move the gradients at and beside In. In our tests it moved some heavy elements' by next to nothing, and Bi's in Bi₂Se₃ by over half."], "caution": "Some of these results are doubtful; see the notes after them.", "structure": {"cell": {"a": 5.572, "b": 7.856, "c": 16.704}, "sites": [["La", "4g", 0, 0.257, 0], ["La", "8l", 0, 0.2463, 0.3363], ["In", "2b", 0, 0.5, 0.5], ["In", "4i", 0, 0, 0.1662], ["In", "4j", 0.5, 0, 0.3295], ["Al", "2c", 0.5, 0.5, 0]], "relaxed_in": "r²SCAN", "starting_structure": "a calculated one from the Alexandria database"}, "values": {"sites": {"La1": {"Vzz_1e21_V_per_m2": 0.78, "asymmetry": 0.59, "isotope": "139La", "quadrupole_coupling_size_MHz": 3.88, "highest_NQR_line_MHz": 0.801}, "La2": {"Vzz_1e21_V_per_m2": 0.22, "asymmetry": 0.48, "isotope": "139La", "quadrupole_coupling_size_MHz": 1.1, "highest_NQR_line_MHz": 0.229}, "In1": {"Vzz_1e21_V_per_m2": -1.29, "asymmetry": 0.7, "isotope": "115In", "quadrupole_coupling_size_MHz": 24.0, "highest_NQR_line_MHz": 3.84}, "In2": {"Vzz_1e21_V_per_m2": 0.35, "asymmetry": 0.93, "isotope": "115In", "quadrupole_coupling_size_MHz": 6.49, "highest_NQR_line_MHz": 1.0}, "In3": {"Vzz_1e21_V_per_m2": -0.69, "asymmetry": 0.82, "isotope": "115In", "quadrupole_coupling_size_MHz": 12.9, "highest_NQR_line_MHz": 2.02}, "Al": {"Vzz_1e21_V_per_m2": 0.19, "asymmetry": 0.5, "Vzz_axis": "along b", "isotope": "27Al", "quadrupole_coupling_size_MHz": 0.668, "highest_NQR_line_MHz": 0.192}}}, "ground_state": {"method": "r²SCAN", "program": "dft", "energy_above_hull_meV_per_atom": 35, "magnetic_order": "none"}, "notes_on_the_results": {"notes": ["By Löwdin's projections, Al's p orbital along the axis of Vzz holds 0.71 electrons, and the two across it 0.72 each on average. These counts move charge from anions to cations, so they compare only between sites with like neighbours, and to about 0.03 electron. In our tests an imbalance of under 0.2 electron followed the gradient poorly.", "At La1, La2, In1, In2 and In3, a coarser mesh of k-points may change the gradient by up to a quarter, or by 0.04 × 10²¹ V/m² where it is small.", "Where the asymmetry is near 1, Vzz's sign and axis say little."]}, "run_times": {"this_property": ["r²SCAN single point with electric field gradients, 2 runs (12 atoms): 11 s (243 k-points) and 18 s (540 k-points) on 16 vCPUs (AMD EPYC).", "r²SCAN single point (12 atoms, 243 k-points): 16 s on 16 vCPUs (AMD EPYC).", "Together these used 12 vCPU-minutes."]}}